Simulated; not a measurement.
{"formula": "CuZn11Mo12O48", "space_group": "P1", "property": "refractive index and optical absorption", "method": {"name": "r²SCAN by independent particles, moved to HSE06's gap, without excitons, local fields, phonons or spin–orbit coupling", "program": "dft", "known_error": "We have no test on magnets, and in our tests on 54 other crystals with direct gaps over 1.2 eV, it missed the refractive index measured below the gap by 3% on average."}, "notes": ["The onsets share the error of HSE06's gap. In our tests on nine magnetic oxides of copper, HSE06's gap was always wider than the measured one, by 1.4 eV on average.", "Coordinates of k are in the reciprocal axes of the conventional cell.", "The remaining notes are on the crystal's structure and ground state.", "r²SCAN can choose the wrong magnetic order, or give one to a crystal that really has none."], "caution": "Some of these results are doubtful; see the notes after them.", "values": {"refractive_index_at_long_wavelengths": 1.9, "electronic_permittivity": 3.6, "refractive_index_at_589_nm": 1.93, "refractive_index_at_589_nm_by_polarisation": {"at 49° from b": 1.92, "at 12° from a": 1.93, "at 24° from c": 1.94}, "birefringence_at_long_wavelengths": 0.023, "birefringence_at_589_nm": 0.024, "abbe_number": 40, "onset_of_direct_absorption_at_1_per_μm_eV": 4.84, "onset_above_band_gap_eV": 0.79, "onset_of_direct_absorption_at_10_per_μm_eV": 6.5, "direct_absorption_at_589_nm_per_μm": 0, "efficiency_of_an_ideal_solar_cell_0.5_μm_thick_by_direct_absorption_percent": 0.0}, "structure": {"cell": {"a": 9.716, "b": 10.132, "c": 11.878, "alpha": 114.12, "beta": 100.9, "gamma": 94.15}, "sites": [["Cu", "1a", 0.0009, 0.0049, 0.0024], ["Zn", "1a", 0.0486, 0.1795, 0.8462], ["Zn", "1a", 0.0846, 0.3603, 0.4971], ["Zn", "1a", 0.1371, 0.556, 0.3554], ["Zn", "1a", 0.1925, 0.7581, 0.9921], ["Zn", "1a", 0.4363, 0.7785, 0.8462], ["Zn", "1a", 0.4962, 0.9811, 0.4864], ["Zn", "1a", 0.5479, 0.1778, 0.3459], ["Zn", "1a", 0.5864, 0.3599, 0.9956], ["Zn", "1a", 0.6389, 0.5554, 0.8546], ["Zn", "1a", 0.6963, 0.7564, 0.4964], ["Zn", "1a", 0.9365, 0.7801, 0.347], ["Mo", "1a", 0.1958, 0.0262, 0.2893], ["Mo", "1a", 0.2198, 0.8942, 0.6197], ["Mo", "1a", 0.2998, 0.4288, 0.7996], ["Mo", "1a", 0.3373, 0.1073, 0.0418], ["Mo", "1a", 0.4113, 0.6468, 0.2206], ["Mo", "1a", 0.436, 0.5107, 0.5498], ["Mo", "1a", 0.7009, 0.0241, 0.7939], ["Mo", "1a", 0.7186, 0.8908, 0.1189], ["Mo", "1a", 0.7981, 0.4286, 0.3002], ["Mo", "1a", 0.8343, 0.1072, 0.5441], ["Mo", "1a", 0.9151, 0.6459, 0.7217], ["Mo", "1a", 0.9366, 0.5124, 0.0516], ["O", "1a", 0.0034, 0.5155, 0.6258], ["O", "1a", 0.0382, 0.7808, 0.8601], ["O", "1a", 0.0355, 0.625, 0.0078], ["O", "1a", 0.0959, 0.9136, 0.3324], ["O", "1a", 0.1015, 0.7528, 0.4771], ["O", "1a", 0.1267, 0.0231, 0.7091], ["O", "1a", 0.1453, 0.9578, 0.1155], ["O", "1a", 0.155, 0.1227, 0.9846], ["O", "1a", 0.1529, 0.1991, 0.3562], ["O", "1a", 0.1965, 0.3414, 0.8612], ["O", "1a", 0.2403, 0.3464, 0.6336], ["O", "1a", 0.2513, 0.5061, 0.4875], ["O", "1a", 0.2821, 0.6187, 0.8625], ["O", "1a", 0.2812, 0.5563, 0.2623], ["O", "1a", 0.3042, 0.8089, 0.7085], ["O", "1a", 0.3253, 0.7359, 0.1359], ["O", "1a", 0.351, 0.9824, 0.5773], ["O", "1a", 0.3564, 0.9183, 0.9823], ["O", "1a", 0.3802, 0.0304, 0.3515], ["O", "1a", 0.3926, 0.1919, 0.2081], ["O", "1a", 0.4406, 0.1957, 0.9811], ["O", "1a", 0.4821, 0.5855, 0.7223], ["O", "1a", 0.4817, 0.4098, 0.8508], ["O", "1a", 0.4792, 0.3369, 0.4875], ["O", "1a", 0.5029, 0.519, 0.1274], ["O", "1a", 0.5312, 0.7855, 0.3641], ["O", "1a", 0.5359, 0.6208, 0.5041], ["O", "1a", 0.5981, 0.9139, 0.8371], ["O", "1a", 0.5991, 0.7496, 0.9771], ["O", "1a", 0.6274, 0.0217, 0.2097], ["O", "1a", 0.6525, 0.1241, 0.4889], ["O", "1a", 0.6549, 0.1962, 0.8552], ["O", "1a", 0.6542, 0.9519, 0.6211], ["O", "1a", 0.6958, 0.3404, 0.362], ["O", "1a", 0.7379, 0.3458, 0.1342], ["O", "1a", 0.7515, 0.5047, 0.9881], ["O", "1a", 0.7795, 0.6183, 0.3627], ["O", "1a", 0.7849, 0.5573, 0.7657], ["O", "1a", 0.8016, 0.805, 0.2077], ["O", "1a", 0.8298, 0.7376, 0.6386], ["O", "1a", 0.8502, 0.9755, 0.0746], ["O", "1a", 0.8535, 0.918, 0.4804], ["O", "1a", 0.8859, 0.0344, 0.8649], ["O", "1a", 0.8909, 0.1886, 0.7108], ["O", "1a", 0.9388, 0.1961, 0.4847], ["O", "1a", 0.9802, 0.4097, 0.3508], ["O", "1a", 0.9807, 0.5861, 0.2241], ["O", "1a", 0.9829, 0.34, 0.9899]], "relaxed_in": "r²SCAN", "starting_structure": "a calculated one from the Materials Project"}, "ground_state": {"method": "r²SCAN", "program": "dft", "energy_above_hull_meV_per_atom": 2, "magnetic_order": "ferromagnetic", "kind_of_order_is_decided_in_this_method": false}, "notes_on_the_results": {"notes": ["Every transition is moved up by 2.44 eV, which makes the least direct gap 4.13 eV, as in HSE06. The band gap in HSE06 is 4.05 eV, and without phonons nothing is absorbed between the two. The calculated cell is nearly 2 copies of a smaller one, whose bands it folds together, so the least direct gap here may be an indirect gap of that smaller cell.", "The transition across r²SCAN's least direct gap, at the zone-boundary point k = (0.5, 0, −0.5) in this cell's folded zone, is forbidden or nearly so: its Kane energy 2|p|²/m is under 0.01 eV. The first transition at that point whose mean Kane energy is 1 eV or more lies 2.58 eV higher.", "Direct absorption that is under 1 per μm, but can still matter in a thick piece, begins at the least direct gap of 4.13 eV.", "Some polarisation reaches 1 per μm at 4.47 eV, but from 4.51 to 4.71 eV none does, and only at 6.17 eV do they all. The first polarisation lies at 32° from a and the last at 20° from b, 70° apart. In between, the strongest absorption falls back to 0.01 per μm, at 4.56 eV.", "Up to 11 eV, the mean ε₂, smoothed by 0.1 eV, has peaks of 5.6 at 7.4 eV and 6.4 at 9.5 eV.", "The shift exceeds the gap that it corrects, so the strength of the absorption near the edge is uncertain. Where that absorption is strong, the index is uncertain too, even at long wavelengths. In a magnet one shift for all transitions is crude, and those within an ion's own shell, which colour many such crystals, are missing.", "A weaker band lies below the main absorption, and the onset at 1 per μm may be either's.", "The remaining notes are on the crystal's structure and ground state.", "The magnetic order is undecided, since the lowest states are too close to rank with confidence. The spins lie 9.7 Å or more apart and hardly couple, so they would be paramagnetic at all but the lowest temperatures.", "Without a U, the gap in r²SCAN of a compound with moments on an open d shell can be several times too narrow."]}, "run_times": {"this_property": ["HSE06 single point with band energies (72 atoms, 6 k-points, bands at 3 k-points, spin-polarised): 2.7 min on 32 vCPUs (AMD EPYC).", "r²SCAN single point with independent-particle optics (72 atoms, 48 k-points, 582 bands, k·p interpolation between the k-points, spin-polarised): 7.9 min on 16 vCPUs (AMD EPYC).", "r²SCAN single point with independent-particle optics (72 atoms, 48 k-points, 1 k-point for the optics, 162 empty bands, spin-polarised): 14 min on 16 vCPUs (AMD EPYC).", "Together these used 7.2 vCPU-hours."]}}